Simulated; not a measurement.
{"formula": "KTl3F6", "space_group": "P2_1/c", "property": "Bader charges", "method": {"name": "r²SCAN, with Bader's analysis of the density", "program": "our DFT code", "known_error": "In our tests on over 100 crystals, our DFT code's and VASP's mean charges of an element differed by 0.01 e in the median, and by about 0.3 e at most, in perchlorates, where our DFT code's match a calculation with all the electrons."}, "notes": ["Sites are numbered by element in the order of the structure's list, and are given only where an element's atoms differ by 0.05 e or more.", "A Bader charge is not an oxidation state: in a salt it's usually smaller, and in an alloy it also counts how the atoms share the space.", "Our own script averages the atoms' charges, and gives any maximum of the density on a bond between two like atoms of a non-metal or metalloid to those atoms.", "The values leave out spin–orbit coupling.", "The remaining notes are on the crystal's structure and ground state.", "The gap of a halide in r²SCAN is typically 25 to 35% too narrow, by our tests."], "values": {"mean_charges_e": {"K": 0.89, "Tl": 1.22, "F": -0.76}, "charges_of_unlike_sites_e": {"Tl1": 1.9, "Tl2": 0.88}, "mean_basin_volumes_Å3": {"K": 19.2, "Tl": 25.5, "F": 16.4}}, "structure": {"cell": {"a": 6.236, "b": 6.782, "c": 11.067, "beta": 123.9}, "sites": [["K", "2a", 0, 0, 0], ["Tl", "2d", 0.5, 0, 0.5], ["Tl", "4e", 0.2255, 0.0467, 0.7362], ["F", "4e", 0.1811, 0.1653, 0.4805], ["F", "4e", 0.2505, 0.7442, 0.4349], ["F", "4e", 0.3605, 0.0576, 0.2735]], "relaxed_in": "r²SCAN", "starting_structure": "a calculated one from the Alexandria database"}, "ground_state": {"method": "r²SCAN", "program": "our DFT code", "energy_above_hull_meV_per_atom": 7, "magnetic_order": "none"}, "run_times": {"this_property": ["Our DFT code, r²SCAN single point with Bader charges (20 atoms, 96 k-points): 10 s on 16 vCPUs (AMD EPYC)."]}}